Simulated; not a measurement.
{"material": "amorphous Zn₀.₈Ba₀.₂O₁ on 4H-SiC", "family": "amorphous insulators on GaN and silicon carbide", "design": {"channel": "4H-SiC", "host": "Zn", "guest": "Ba", "share": 0.2, "nitrogen": 0}, "what": "one periodic stack of amorphous Zn₀.₈Ba₀.₂O₁ and 4H-SiC(0001), with two interfaces", "formula": "Ba12Zn48C120H24O72Si120", "method": "Quenched from the melt with the learned potential PET-MAD, and partly relaxed in r²SCAN with the channel's inner planes held. The barriers use this stack's line-up, HSE06 edges for the channel, and dielectric-dependent PBE0 edges for the vibrating glass. The channel is two mirrored halves, whose backs are capped with hydrogen and face each other across a gap.", "check_against_measurements": {"summary": "Barriers for holes were compared with 18 photoemission values from three groups, mostly of simple oxides on GaN. A change of insulator within one group's values was 0.63 eV off, against 1.03 eV for predicting no change, but among the metal oxides alone it was hardly better than predicting no change. Barriers for electrons failed the same check (1.6 eV off, no better than no change), and oxynitrides, the interface's own dipole and the other properties are unchecked.", "properties": {"barrier for holes": {"bar": "missed, with an error in a change of 0.63 eV, where 0.5 was allowed and predicting no change gives 1.03", "least_change_taken_as_resolved": "0.65 eV"}}, "failed": {"barrier for electrons": "an error in a change of 1.63 eV, against a bar of 0.50 and 1.60 for predicting no change"}}, "known_limit": "Against 12 measured cases on GaN and SiC, ten of this method's conduction edges were within about 0.8 eV, as often high as low. MgO's was about 3 eV too low, and that of an oxide of Al and Ti 1.5 eV too high. So a change in the barrier for electrons between insulators was no better than predicting none.", "caveats": ["By our own rule, a cell is partly crystallised if its cations' strongest Bragg peak is over half a perfect crystal's. Glassy ones have 0.15 to 0.4 of it, and some lie between.", "The hybrid's gaps of these glasses can miss those of real films by about 2 eV either way. Silica's is 9.9 eV against a measured 8.9 (Afanas'ev and Stesmans, 2000), and MgO's barriers on GaN are 2.3 eV for holes and 0.1 for electrons, against a measured 1.2 and 2.8 (Supardan and colleagues, 2019)."], "quench_ps": 14.4, "partly_crystallised": false, "strongest_bragg_peak_of_the_cations": 0.16, "barriers_ev": {"electrons": -1.891, "holes": 2.336}, "r2scan_gap_at_one_k_point_ev": 0.203, "largest_force_left_ev_angstrom": 0.455, "structure_from_learned_potential": {"lattice_angstrom": [[9.228, 5.328, 0.0], [-9.228, 5.328, 0.0], [0.0, 0.0, 49.649]], "sites_fractional": [["Si", 0.9998, 0.5021, 0.551], ["Si", 0.1664, 0.8357, 0.5518], ["Si", 0.0011, 0.0018, 0.5516], ["Si", 0.1649, 0.3342, 0.5505], ["Si", 0.3333, 0.6695, 0.5519], ["Si", 0.3322, 0.1699, 0.5525], ["Si", 0.4999, 0.5031, 0.5524], ["Si", 0.6699, 0.8375, 0.5535], ["Si", 0.5014, 0.0044, 0.5528], ["Si", 0.6635, 0.3326, 0.5521], ["Si", 0.8323, 0.667, 0.5516], ["Si", 0.8339, 0.1698, 0.5518], ["C", 0.1672, 0.6698, 0.539], ["C", 0.3334, 0.0029, 0.5397], ["C", 0.1666, 0.1678, 0.539], ["C", 0.3329, 0.5025, 0.5392], ["C", 0.5017, 0.8364, 0.5403], ["C", 0.4985, 0.3349, 0.5395], ["C", 0.6671, 0.6699, 0.5396], ["C", 0.8348, 0.0026, 0.5394], ["C", 0.6668, 0.1686, 0.5391], ["C", 0.8312, 0.4999, 0.5391], ["C", 0.9996, 0.8344, 0.5392], ["C", 0.9993, 0.3355, 0.5385], ["Si", 0.1669, 0.6673, 0.5012], ["Si", 0.3335, 0.0006, 0.5016], ["Si", 0.1667, 0.1666, 0.5012], ["Si", 0.3335, 0.5007, 0.5013], ["Si", 0.5005, 0.834, 0.5019], ["Si", 0.4996, 0.3335, 0.5015], ["Si", 0.6666, 0.6674, 0.5016], ["Si", 0.8333, 0.0001, 0.5015], ["Si", 0.6666, 0.1669, 0.5014], ["Si", 0.8326, 0.4997, 0.5013], ["Si", 0.9998, 0.8335, 0.5013], ["Si", 0.9996, 0.3335, 0.501], ["C", 0.1667, 0.5, 0.4887], ["C", 0.3333, 0.8333, 0.4887], ["C", 0.1667, 1.0, 0.4887], ["C", 0.3333, 0.3333, 0.4887], ["C", 0.5, 0.6667, 0.4887], ["C", 0.5, 0.1667, 0.4887], ["C", 0.6667, 0.5, 0.4887], ["C", 0.8333, 0.8333, 0.4887], ["C", 0.6667, 1.0, 0.4887], ["C", 0.8333, 0.3333, 0.4887], ["C", 0.0, 0.6667, 0.4887], ["C", 0.0, 0.1667, 0.4887], ["Si", 0.1667, 0.5, 0.4505], ["Si", 0.3333, 0.8333, 0.4505], ["Si", 0.1667, 1.0, 0.4505], ["Si", 0.3333, 0.3333, 0.4505], ["Si", 0.5, 0.6667, 0.4505], ["Si", 0.5, 0.1667, 0.4505], ["Si", 0.6667, 0.5, 0.4505], ["Si", 0.8333, 0.8333, 0.4505], ["Si", 0.6667, 1.0, 0.4505], ["Si", 0.8333, 0.3333, 0.4505], ["Si", 0.0, 0.6667, 0.4505], ["Si", 0.0, 0.1667, 0.4505], ["C", 0.1667, 0.6667, 0.4378], ["C", 0.3333, 0.0, 0.4378], ["C", 0.1667, 0.1667, 0.4378], ["C", 0.3333, 0.5, 0.4378], ["C", 0.5, 0.8333, 0.4378], ["C", 0.5, 0.3333, 0.4378], ["C", 0.6667, 0.6667, 0.4378], ["C", 0.8333, 0.0, 0.4378], ["C", 0.6667, 0.1667, 0.4378], ["C", 0.8333, 0.5, 0.4378], ["C", 0.0, 0.8333, 0.4378], ["C", 0.0, 0.3333, 0.4378], ["Si", 0.1667, 0.6667, 0.3998], ["Si", 0.3333, 0.0, 0.3998], ["Si", 0.1667, 0.1667, 0.3998], ["Si", 0.3333, 0.5, 0.3998], ["Si", 0.5, 0.8333, 0.3998], ["Si", 0.5, 0.3333, 0.3998], ["Si", 0.6667, 0.6667, 0.3998], ["Si", 0.8333, 0.0, 0.3998], ["Si", 0.6667, 0.1667, 0.3998], ["Si", 0.8333, 0.5, 0.3998], ["Si", 0.0, 0.8333, 0.3998], ["Si", 0.0, 0.3333, 0.3998], ["C", 1.0, 0.5, 0.3873], ["C", 0.1667, 0.8333, 0.3873], ["C", 0.0, 0.0, 0.3873], ["C", 0.1667, 0.3333, 0.3873], ["C", 0.3333, 0.6667, 0.3873], ["C", 0.3333, 0.1667, 0.3873], ["C", 0.5, 0.5, 0.3873], ["C", 0.6667, 0.8333, 0.3873], ["C", 0.5, 1.0, 0.3873], ["C", 0.6667, 0.3333, 0.3873], ["C", 0.8333, 0.6667, 0.3873], ["C", 0.8333, 0.1667, 0.3873], ["Si", 1.0, 0.5, 0.3491], ["Si", 0.1667, 0.8333, 0.3491], ["Si", 0.0, 0.0, 0.3491], ["Si", 0.1667, 0.3333, 0.3491], ["Si", 0.3333, 0.6667, 0.3491], ["Si", 0.3333, 0.1667, 0.3491], ["Si", 0.5, 0.5, 0.3491], ["Si", 0.6667, 0.8333, 0.3491], ["Si", 0.5, 1.0, 0.3491], ["Si", 0.6667, 0.3333, 0.3491], ["Si", 0.8333, 0.6667, 0.3491], ["Si", 0.8333, 0.1667, 0.3491], ["C", 0.1667, 0.6667, 0.3364], ["C", 0.3333, 0.0, 0.3364], ["C", 0.1667, 0.1667, 0.3364], ["C", 0.3333, 0.5, 0.3364], ["C", 0.5, 0.8333, 0.3364], ["C", 0.5, 0.3333, 0.3364], ["C", 0.6667, 0.6667, 0.3364], ["C", 0.8333, 0.0, 0.3364], ["C", 0.6667, 0.1667, 0.3364], ["C", 0.8333, 0.5, 0.3364], ["C", 0.0, 0.8333, 0.3364], ["C", 0.0, 0.3333, 0.3364], ["H", 0.1667, 0.6667, 0.3149], ["H", 0.3333, 0.0, 0.3149], ["H", 0.1667, 0.1667, 0.3149], ["H", 0.3333, 0.5, 0.3149], ["H", 0.5, 0.8333, 0.3149], ["H", 0.5, 0.3333, 0.3149], ["H", 0.6667, 0.6667, 0.3149], ["H", 0.8333, 0.0, 0.3149], ["H", 0.6667, 0.1667, 0.3149], ["H", 0.8333, 0.5, 0.3149], ["H", 0.0, 0.8333, 0.3149], ["H", 0.0, 0.3333, 0.3149], ["Si", 0.9989, 0.5005, 0.9995], ["Si", 0.1668, 0.8342, 0.9995], ["Si", 0.0002, 0.0025, 0.9993], ["Si", 0.1673, 0.3337, 0.9997], ["Si", 0.3369, 0.6695, 0.9994], ["Si", 0.3304, 0.1654, 0.001], ["Si", 0.4987, 0.499, 0.999], ["Si", 0.6676, 0.8404, 0.9984], ["Si", 0.4974, 0.0012, 0.9991], ["Si", 0.6669, 0.3344, 0.0003], ["Si", 0.8313, 0.6685, 0.998], ["Si", 0.8377, 0.1703, 0.0018], ["C", 0.1671, 0.6669, 0.012], ["C", 0.3324, 0.9998, 0.0128], ["C", 0.1654, 0.1676, 0.013], ["C", 0.3341, 0.501, 0.0123], ["C", 0.5009, 0.8365, 0.0123], ["C", 0.4998, 0.3336, 0.0127], ["C", 0.6653, 0.6695, 0.0111], ["C", 0.834, 0.0011, 0.0129], ["C", 0.6664, 0.1672, 0.0126], ["C", 0.8332, 0.5026, 0.012], ["C", 0.9987, 0.8336, 0.012], ["C", 0.0028, 0.3372, 0.0133], ["Si", 0.1667, 0.6665, 0.0502], ["Si", 0.3332, 0.9996, 0.0506], ["Si", 0.1661, 0.1667, 0.0507], ["Si", 0.3336, 0.5002, 0.0503], ["Si", 0.5003, 0.8339, 0.0503], ["Si", 0.5001, 0.3337, 0.0506], ["Si", 0.6665, 0.6675, 0.0498], ["Si", 0.8333, 0.9996, 0.0506], ["Si", 0.6662, 0.1665, 0.0506], ["Si", 0.8335, 0.5009, 0.0503], ["Si", 0.9995, 0.8332, 0.0501], ["Si", 0.0009, 0.3344, 0.0508], ["C", 0.1667, 0.5, 0.0633], ["C", 0.3333, 0.8333, 0.0633], ["C", 0.1667, 1.0, 0.0633], ["C", 0.3333, 0.3333, 0.0633], ["C", 0.5, 0.6667, 0.0633], ["C", 0.5, 0.1667, 0.0633], ["C", 0.6667, 0.5, 0.0633], ["C", 0.8333, 0.8333, 0.0633], ["C", 0.6667, 1.0, 0.0633], ["C", 0.8333, 0.3333, 0.0633], ["C", 0.0, 0.6667, 0.0633], ["C", 0.0, 0.1667, 0.0633], ["Si", 0.1667, 0.5, 0.1014], ["Si", 0.3333, 0.8333, 0.1014], ["Si", 0.1667, 1.0, 0.1014], ["Si", 0.3333, 0.3333, 0.1014], ["Si", 0.5, 0.6667, 0.1014], ["Si", 0.5, 0.1667, 0.1014], ["Si", 0.6667, 0.5, 0.1014], ["Si", 0.8333, 0.8333, 0.1014], ["Si", 0.6667, 1.0, 0.1014], ["Si", 0.8333, 0.3333, 0.1014], ["Si", 0.0, 0.6667, 0.1014], ["Si", 0.0, 0.1667, 0.1014], ["C", 0.1667, 0.6667, 0.1141], ["C", 0.3333, 0.0, 0.1141], ["C", 0.1667, 0.1667, 0.1141], ["C", 0.3333, 0.5, 0.1141], ["C", 0.5, 0.8333, 0.1141], ["C", 0.5, 0.3333, 0.1141], ["C", 0.6667, 0.6667, 0.1141], ["C", 0.8333, 0.0, 0.1141], ["C", 0.6667, 0.1667, 0.1141], ["C", 0.8333, 0.5, 0.1141], ["C", 0.0, 0.8333, 0.1141], ["C", 0.0, 0.3333, 0.1141], ["Si", 0.1667, 0.6667, 0.1522], ["Si", 0.3333, 0.0, 0.1522], ["Si", 0.1667, 0.1667, 0.1522], ["Si", 0.3333, 0.5, 0.1522], ["Si", 0.5, 0.8333, 0.1522], ["Si", 0.5, 0.3333, 0.1522], ["Si", 0.6667, 0.6667, 0.1522], ["Si", 0.8333, 0.0, 0.1522], ["Si", 0.6667, 0.1667, 0.1522], ["Si", 0.8333, 0.5, 0.1522], ["Si", 0.0, 0.8333, 0.1522], ["Si", 0.0, 0.3333, 0.1522], ["C", 1.0, 0.5, 0.1647], ["C", 0.1667, 0.8333, 0.1647], ["C", 0.0, 0.0, 0.1647], ["C", 0.1667, 0.3333, 0.1647], ["C", 0.3333, 0.6667, 0.1647], ["C", 0.3333, 0.1667, 0.1647], ["C", 0.5, 0.5, 0.1647], ["C", 0.6667, 0.8333, 0.1647], ["C", 0.5, 1.0, 0.1647], ["C", 0.6667, 0.3333, 0.1647], ["C", 0.8333, 0.6667, 0.1647], ["C", 0.8333, 0.1667, 0.1647], ["Si", 1.0, 0.5, 0.2029], ["Si", 0.1667, 0.8333, 0.2029], ["Si", 0.0, 0.0, 0.2029], ["Si", 0.1667, 0.3333, 0.2029], ["Si", 0.3333, 0.6667, 0.2029], ["Si", 0.3333, 0.1667, 0.2029], ["Si", 0.5, 0.5, 0.2029], ["Si", 0.6667, 0.8333, 0.2029], ["Si", 0.5, 1.0, 0.2029], ["Si", 0.6667, 0.3333, 0.2029], ["Si", 0.8333, 0.6667, 0.2029], ["Si", 0.8333, 0.1667, 0.2029], ["C", 0.1667, 0.6667, 0.2156], ["C", 0.3333, 0.0, 0.2156], ["C", 0.1667, 0.1667, 0.2156], ["C", 0.3333, 0.5, 0.2156], ["C", 0.5, 0.8333, 0.2156], ["C", 0.5, 0.3333, 0.2156], ["C", 0.6667, 0.6667, 0.2156], ["C", 0.8333, 0.0, 0.2156], ["C", 0.6667, 0.1667, 0.2156], ["C", 0.8333, 0.5, 0.2156], ["C", 0.0, 0.8333, 0.2156], ["C", 0.0, 0.3333, 0.2156], ["H", 0.1667, 0.6667, 0.2371], ["H", 0.3333, 0.0, 0.2371], ["H", 0.1667, 0.1667, 0.2371], ["H", 0.3333, 0.5, 0.2371], ["H", 0.5, 0.8333, 0.2371], ["H", 0.5, 0.3333, 0.2371], ["H", 0.6667, 0.6667, 0.2371], ["H", 0.8333, 0.0, 0.2371], ["H", 0.6667, 0.1667, 0.2371], ["H", 0.8333, 0.5, 0.2371], ["H", 0.0, 0.8333, 0.2371], ["H", 0.0, 0.3333, 0.2371], ["Zn", 0.6704, 0.3853, 0.6519], ["Ba", 0.6243, 0.6723, 0.9312], ["Zn", 0.686, 0.1768, 0.6079], ["O", 0.5486, 0.5567, 0.7621], ["Zn", 0.6067, 0.8166, 0.8558], ["Zn", 0.3742, 0.7424, 0.7675], ["O", 0.4667, 0.0621, 0.6955], ["Zn", 0.1275, 0.3375, 0.8538], ["Zn", 0.1144, 0.4432, 0.8039], ["O", 0.3875, 0.3282, 0.7085], ["O", 0.2256, 0.7945, 0.771], ["O", 0.8403, 0.3234, 0.849], ["O", 0.2261, 0.3301, 0.8834], ["O", 0.5005, 0.5096, 0.5847], ["O", 0.8921, 0.6455, 0.8553], ["O", 0.9712, 0.0885, 0.6342], ["Zn", 0.4797, 0.369, 0.6109], ["Zn", 0.6901, 0.5617, 0.8492], ["O", 0.4415, 0.08, 0.8029], ["Ba", 0.7011, 0.7928, 0.7332], ["O", 0.6688, 0.3359, 0.9671], ["Zn", 0.8312, 0.0113, 0.6054], ["Zn", 0.5882, 0.4126, 0.7037], ["O", 0.8329, 0.1692, 0.5846], ["Zn", 0.9904, 0.9586, 0.659], ["O", 0.5465, 0.3834, 0.8619], ["Zn", 0.899, 0.438, 0.7071], ["Ba", 0.8273, 0.1094, 0.6767], ["O", 0.1645, 0.3329, 0.9668], ["Ba", 0.6098, 0.1865, 0.8799], ["O", 0.633, 0.5376, 0.639], ["Zn", 0.4351, 0.3573, 0.7503], ["O", 0.1551, 0.3281, 0.5832], ["O", 0.5819, 0.8412, 0.7802], ["Zn", 0.0606, 0.7249, 0.7979], ["Ba", 0.3755, 0.2815, 0.8192], ["O", 0.1735, 0.5444, 0.8531], ["O", 0.631, 0.6808, 0.8286], ["Zn", 0.9915, 0.83, 0.6042], ["O", 0.506, 0.0602, 0.7513], ["Zn", 0.8322, 0.4995, 0.602], ["O", 0.4843, 0.2214, 0.6396], ["Zn", 0.6704, 0.0349, 0.9504], ["O", 0.3157, 0.5845, 0.7971], ["O", 0.1722, 0.955, 0.7316], ["O", 0.9144, 0.0371, 0.7546], ["Zn", 0.3149, 0.9639, 0.833], ["O", 0.0053, 0.0008, 0.585], ["O", 0.1178, 0.8957, 0.8181], ["Zn", 0.9983, 0.8339, 0.9505], ["O", 0.3027, 0.346, 0.6309], ["O", 0.6706, 0.8595, 0.9653], ["Zn", 0.1439, 0.1897, 0.6099], ["O", 0.0684, 0.6123, 0.7181], ["Zn", 0.1743, 0.5015, 0.9512], ["O", 0.6592, 0.3302, 0.5852], ["Ba", 0.3098, 0.8133, 0.9286], ["O", 0.0026, 0.5055, 0.5838], ["O", 0.8198, 0.3757, 0.6313], ["Zn", 0.3111, 0.0077, 0.7698], ["O", 0.8289, 0.6745, 0.9649], ["Zn", 0.8538, 0.1648, 0.8329], ["Zn", 0.3023, 0.1109, 0.7076], ["Ba", 0.0102, 0.176, 0.9286], ["Zn", 0.3696, 0.2684, 0.8831], ["O", 0.4176, 0.7383, 0.727], ["O", 0.6497, 0.3986, 0.7982], ["Zn", 0.5955, 0.2213, 0.778], ["Zn", 0.0008, 0.4458, 0.6478], ["O", 0.1817, 0.5902, 0.6342], ["Zn", 0.4346, 0.9167, 0.723], ["O", 0.4987, 0.4886, 0.966], ["O", 0.7655, 0.49, 0.6863], ["O", 0.4979, 0.7126, 0.8869], ["O", 0.8192, 0.2404, 0.7257], ["Zn", 0.3108, 0.2251, 0.6567], ["O", 0.0627, 0.257, 0.8193], ["Zn", 0.7794, 0.6769, 0.6619], ["Zn", 0.7984, 0.3781, 0.8144], ["Zn", 0.8256, 0.3314, 0.9485], ["O", 0.1677, 0.8379, 0.9667], ["O", 0.4931, 0.0002, 0.9661], ["O", 0.799, 0.9828, 0.8485], ["Zn", 0.8345, 0.1619, 0.76], ["O", 0.3325, 0.1697, 0.9684], ["Zn", 0.5278, 0.6434, 0.7954], ["Ba", 0.2242, 0.4809, 0.7126], ["O", 0.0956, 0.9333, 0.9174], ["Ba", 0.8739, 0.9003, 0.8037], ["O", 0.3264, 0.1752, 0.5859], ["O", 0.5037, 0.0175, 0.5855], ["Ba", 0.1515, 0.79, 0.6754], ["O", 0.6804, 0.8464, 0.5863], ["O", 0.7558, 0.1726, 0.7946], ["O", 0.2832, 0.1907, 0.7673], ["Zn", 0.0655, 0.7418, 0.7436], ["O", 0.1649, 0.8419, 0.5851], ["O", 0.182, 0.0576, 0.6752], ["Zn", 0.5017, 0.3235, 0.95], ["O", 0.3252, 0.6661, 0.585], ["O", 0.8404, 0.6647, 0.5846], ["O", 0.8128, 0.8448, 0.6819], ["Ba", 0.0315, 0.9135, 0.8682], ["Zn", 0.9867, 0.5378, 0.8528], ["O", 0.9941, 0.5256, 0.8045], ["O", 0.3233, 0.9134, 0.6357], ["Zn", 0.0997, 0.0672, 0.7501], ["Zn", 0.4966, 0.0512, 0.6558], ["O", 0.9942, 0.4916, 0.9662], ["Zn", 0.2551, 0.0746, 0.9362], ["O", 0.4575, 0.882, 0.837], ["O", 0.8469, 0.1773, 0.9691], ["O", 0.0031, 0.0057, 0.9666], ["Zn", 0.7286, 0.5365, 0.7689], ["O", 0.6303, 0.3689, 0.7411], ["Zn", 0.6226, 0.1986, 0.7233], ["O", 0.0112, 0.3822, 0.6818], ["O", 0.7549, 0.1775, 0.9208], ["O", 0.9051, 0.7179, 0.7673], ["Zn", 0.3696, 0.0517, 0.6072], ["Zn", 0.2452, 0.7578, 0.61], ["Zn", 0.3245, 0.686, 0.8314], ["Zn", 0.5622, 0.979, 0.8027], ["O", 0.4287, 0.2208, 0.9166], ["O", 0.3105, 0.0889, 0.8606], ["O", 0.3406, 0.6701, 0.9666], ["O", 0.9701, 0.7812, 0.6414], ["Zn", 0.3033, 0.5513, 0.8888], ["Ba", 0.5069, 0.6786, 0.6236], ["O", 0.1735, 0.5464, 0.9148], ["Zn", 0.1545, 0.479, 0.602], ["O", 0.6565, 0.0499, 0.6388]]}, "structure_after_r2scan": {"lattice_angstrom": [[9.228, 5.328, 0.0], [-9.228, 5.328, 0.0], [0.0, 0.0, 49.649]], "sites_fractional": [["Si", 0.0017, 0.5007, 0.5509], ["Si", 0.1655, 0.8326, 0.5517], ["Si", 0.0004, 0.0006, 0.5519], ["Si", 0.1654, 0.3321, 0.5506], ["Si", 0.3341, 0.6673, 0.5519], ["Si", 0.3307, 0.1663, 0.5514], ["Si", 0.5008, 0.5003, 0.5521], ["Si", 0.6698, 0.8356, 0.5536], ["Si", 0.5009, 0.0014, 0.5521], ["Si", 0.6636, 0.3306, 0.5517], ["Si", 0.8314, 0.6649, 0.5519], ["Si", 0.8342, 0.1684, 0.5519], ["C", 0.1681, 0.6682, 0.5391], ["C", 0.3324, 0.9997, 0.5396], ["C", 0.1657, 0.1658, 0.5389], ["C", 0.3339, 0.5005, 0.5394], ["C", 0.5017, 0.8341, 0.5403], ["C", 0.4985, 0.3324, 0.5394], ["C", 0.6669, 0.6679, 0.5398], ["C", 0.8344, 0.0011, 0.5397], ["C", 0.6669, 0.1669, 0.5392], ["C", 0.832, 0.4985, 0.5396], ["C", 0.9989, 0.8327, 0.5397], ["C", 0.9999, 0.3339, 0.5387], ["Si", 0.1671, 0.6672, 0.5011], ["Si", 0.3331, 0.9998, 0.5013], ["Si", 0.1663, 0.1663, 0.501], ["Si", 0.3336, 0.5003, 0.5013], ["Si", 0.5006, 0.8334, 0.5017], ["Si", 0.4997, 0.3331, 0.5013], ["Si", 0.6667, 0.6672, 0.5016], ["Si", 0.8333, 1.0, 0.5015], ["Si", 0.6668, 0.1667, 0.5013], ["Si", 0.8328, 0.4994, 0.5013], ["Si", 0.9996, 0.8332, 0.5014], ["Si", 0.9996, 0.3332, 0.501], ["C", 0.1667, 0.5, 0.4887], ["C", 0.3333, 0.8333, 0.4887], ["C", 0.1667, 1.0, 0.4887], ["C", 0.3333, 0.3333, 0.4887], ["C", 0.5, 0.6667, 0.4887], ["C", 0.5, 0.1667, 0.4887], ["C", 0.6667, 0.5, 0.4887], ["C", 0.8333, 0.8333, 0.4887], ["C", 0.6667, 1.0, 0.4887], ["C", 0.8333, 0.3333, 0.4887], ["C", 0.0, 0.6667, 0.4887], ["C", 0.0, 0.1667, 0.4887], ["Si", 0.1667, 0.5, 0.4505], ["Si", 0.3333, 0.8333, 0.4505], ["Si", 0.1667, 1.0, 0.4505], ["Si", 0.3333, 0.3333, 0.4505], ["Si", 0.5, 0.6667, 0.4505], ["Si", 0.5, 0.1667, 0.4505], ["Si", 0.6667, 0.5, 0.4505], ["Si", 0.8333, 0.8333, 0.4505], ["Si", 0.6667, 1.0, 0.4505], ["Si", 0.8333, 0.3333, 0.4505], ["Si", 0.0, 0.6667, 0.4505], ["Si", 0.0, 0.1667, 0.4505], ["C", 0.1667, 0.6667, 0.4378], ["C", 0.3333, 0.0, 0.4378], ["C", 0.1667, 0.1667, 0.4378], ["C", 0.3333, 0.5, 0.4378], ["C", 0.5, 0.8333, 0.4378], ["C", 0.5, 0.3333, 0.4378], ["C", 0.6667, 0.6667, 0.4378], ["C", 0.8333, 0.0, 0.4378], ["C", 0.6667, 0.1667, 0.4378], ["C", 0.8333, 0.5, 0.4378], ["C", 0.0, 0.8333, 0.4378], ["C", 0.0, 0.3333, 0.4378], ["Si", 0.1667, 0.6667, 0.3998], ["Si", 0.3333, 0.0, 0.3998], ["Si", 0.1667, 0.1667, 0.3998], ["Si", 0.3333, 0.5, 0.3998], ["Si", 0.5, 0.8333, 0.3998], ["Si", 0.5, 0.3333, 0.3998], ["Si", 0.6667, 0.6667, 0.3998], ["Si", 0.8333, 0.0, 0.3998], ["Si", 0.6667, 0.1667, 0.3998], ["Si", 0.8333, 0.5, 0.3998], ["Si", 0.0, 0.8333, 0.3998], ["Si", 0.0, 0.3333, 0.3998], ["C", 1.0, 0.5, 0.3873], ["C", 0.1667, 0.8333, 0.3873], ["C", 0.0, 0.0, 0.3873], ["C", 0.1667, 0.3333, 0.3873], ["C", 0.3333, 0.6667, 0.3873], ["C", 0.3333, 0.1667, 0.3873], ["C", 0.5, 0.5, 0.3873], ["C", 0.6667, 0.8333, 0.3873], ["C", 0.5, 1.0, 0.3873], ["C", 0.6667, 0.3333, 0.3873], ["C", 0.8333, 0.6667, 0.3873], ["C", 0.8333, 0.1667, 0.3873], ["Si", 1.0, 0.5, 0.3491], ["Si", 0.1667, 0.8333, 0.3491], ["Si", 0.0, 0.0, 0.3491], ["Si", 0.1667, 0.3333, 0.3491], ["Si", 0.3333, 0.6667, 0.3491], ["Si", 0.3333, 0.1667, 0.3491], ["Si", 0.5, 0.5, 0.3491], ["Si", 0.6667, 0.8333, 0.3491], ["Si", 0.5, 1.0, 0.3491], ["Si", 0.6667, 0.3333, 0.3491], ["Si", 0.8333, 0.6667, 0.3491], ["Si", 0.8333, 0.1667, 0.3491], ["C", 0.1667, 0.6667, 0.3364], ["C", 0.3333, 0.0, 0.3364], ["C", 0.1667, 0.1667, 0.3364], ["C", 0.3333, 0.5, 0.3364], ["C", 0.5, 0.8333, 0.3364], ["C", 0.5, 0.3333, 0.3364], ["C", 0.6667, 0.6667, 0.3364], ["C", 0.8333, 0.0, 0.3364], ["C", 0.6667, 0.1667, 0.3364], ["C", 0.8333, 0.5, 0.3364], ["C", 0.0, 0.8333, 0.3364], ["C", 0.0, 0.3333, 0.3364], ["H", 0.1667, 0.6667, 0.3149], ["H", 0.3333, 0.0, 0.3149], ["H", 0.1667, 0.1667, 0.3149], ["H", 0.3333, 0.5, 0.3149], ["H", 0.5, 0.8333, 0.3149], ["H", 0.5, 0.3333, 0.3149], ["H", 0.6667, 0.6667, 0.3149], ["H", 0.8333, 0.0, 0.3149], ["H", 0.6667, 0.1667, 0.3149], ["H", 0.8333, 0.5, 0.3149], ["H", 0.0, 0.8333, 0.3149], ["H", 0.0, 0.3333, 0.3149], ["Si", 0.9986, 0.4993, 0.9997], ["Si", 0.1685, 0.8347, 0.9996], ["Si", 0.0002, 0.0007, 0.9999], ["Si", 0.1667, 0.3328, 0.9999], ["Si", 0.3363, 0.6677, 0.9996], ["Si", 0.3304, 0.1656, 0.0016], ["Si", 0.4984, 0.4966, 0.999], ["Si", 0.6672, 0.8382, 0.9989], ["Si", 0.4983, 0.0003, 0.9995], ["Si", 0.667, 0.3329, 0.0004], ["Si", 0.8315, 0.6663, 0.9988], ["Si", 0.8379, 0.1687, 0.0021], ["C", 0.1671, 0.6666, 0.0117], ["C", 0.3331, 0.9998, 0.0129], ["C", 0.165, 0.1667, 0.0131], ["C", 0.3343, 0.4998, 0.0121], ["C", 0.5004, 0.8348, 0.0123], ["C", 0.5002, 0.3326, 0.0128], ["C", 0.6651, 0.6676, 0.0111], ["C", 0.834, 0.9996, 0.013], ["C", 0.667, 0.1663, 0.0127], ["C", 0.833, 0.5009, 0.0122], ["C", 0.9996, 0.8323, 0.012], ["C", 0.0024, 0.3362, 0.0134], ["Si", 0.1665, 0.6665, 0.0502], ["Si", 0.3333, 0.9996, 0.0507], ["Si", 0.1659, 0.1666, 0.0508], ["Si", 0.3336, 0.4999, 0.0503], ["Si", 0.5001, 0.8335, 0.0504], ["Si", 0.5002, 0.3334, 0.0507], ["Si", 0.6662, 0.667, 0.0499], ["Si", 0.8333, 0.9993, 0.0508], ["Si", 0.6662, 0.1663, 0.0507], ["Si", 0.8335, 0.5004, 0.0504], ["Si", 0.9998, 0.8329, 0.0503], ["Si", 0.0008, 0.3342, 0.0509], ["C", 0.1667, 0.5, 0.0633], ["C", 0.3333, 0.8333, 0.0633], ["C", 0.1667, 1.0, 0.0633], ["C", 0.3333, 0.3333, 0.0633], ["C", 0.5, 0.6667, 0.0633], ["C", 0.5, 0.1667, 0.0633], ["C", 0.6667, 0.5, 0.0633], ["C", 0.8333, 0.8333, 0.0633], ["C", 0.6667, 1.0, 0.0633], ["C", 0.8333, 0.3333, 0.0633], ["C", 0.0, 0.6667, 0.0633], ["C", 0.0, 0.1667, 0.0633], ["Si", 0.1667, 0.5, 0.1014], ["Si", 0.3333, 0.8333, 0.1014], ["Si", 0.1667, 1.0, 0.1014], ["Si", 0.3333, 0.3333, 0.1014], ["Si", 0.5, 0.6667, 0.1014], ["Si", 0.5, 0.1667, 0.1014], ["Si", 0.6667, 0.5, 0.1014], ["Si", 0.8333, 0.8333, 0.1014], ["Si", 0.6667, 1.0, 0.1014], ["Si", 0.8333, 0.3333, 0.1014], ["Si", 0.0, 0.6667, 0.1014], ["Si", 0.0, 0.1667, 0.1014], ["C", 0.1667, 0.6667, 0.1141], ["C", 0.3333, 0.0, 0.1141], ["C", 0.1667, 0.1667, 0.1141], ["C", 0.3333, 0.5, 0.1141], ["C", 0.5, 0.8333, 0.1141], ["C", 0.5, 0.3333, 0.1141], ["C", 0.6667, 0.6667, 0.1141], ["C", 0.8333, 0.0, 0.1141], ["C", 0.6667, 0.1667, 0.1141], ["C", 0.8333, 0.5, 0.1141], ["C", 0.0, 0.8333, 0.1141], ["C", 0.0, 0.3333, 0.1141], ["Si", 0.1667, 0.6667, 0.1522], ["Si", 0.3333, 0.0, 0.1522], ["Si", 0.1667, 0.1667, 0.1522], ["Si", 0.3333, 0.5, 0.1522], ["Si", 0.5, 0.8333, 0.1522], ["Si", 0.5, 0.3333, 0.1522], ["Si", 0.6667, 0.6667, 0.1522], ["Si", 0.8333, 0.0, 0.1522], ["Si", 0.6667, 0.1667, 0.1522], ["Si", 0.8333, 0.5, 0.1522], ["Si", 0.0, 0.8333, 0.1522], ["Si", 0.0, 0.3333, 0.1522], ["C", 1.0, 0.5, 0.1647], ["C", 0.1667, 0.8333, 0.1647], ["C", 0.0, 0.0, 0.1647], ["C", 0.1667, 0.3333, 0.1647], ["C", 0.3333, 0.6667, 0.1647], ["C", 0.3333, 0.1667, 0.1647], ["C", 0.5, 0.5, 0.1647], ["C", 0.6667, 0.8333, 0.1647], ["C", 0.5, 1.0, 0.1647], ["C", 0.6667, 0.3333, 0.1647], ["C", 0.8333, 0.6667, 0.1647], ["C", 0.8333, 0.1667, 0.1647], ["Si", 1.0, 0.5, 0.2029], ["Si", 0.1667, 0.8333, 0.2029], ["Si", 0.0, 0.0, 0.2029], ["Si", 0.1667, 0.3333, 0.2029], ["Si", 0.3333, 0.6667, 0.2029], ["Si", 0.3333, 0.1667, 0.2029], ["Si", 0.5, 0.5, 0.2029], ["Si", 0.6667, 0.8333, 0.2029], ["Si", 0.5, 1.0, 0.2029], ["Si", 0.6667, 0.3333, 0.2029], ["Si", 0.8333, 0.6667, 0.2029], ["Si", 0.8333, 0.1667, 0.2029], ["C", 0.1667, 0.6667, 0.2156], ["C", 0.3333, 0.0, 0.2156], ["C", 0.1667, 0.1667, 0.2156], ["C", 0.3333, 0.5, 0.2156], ["C", 0.5, 0.8333, 0.2156], ["C", 0.5, 0.3333, 0.2156], ["C", 0.6667, 0.6667, 0.2156], ["C", 0.8333, 0.0, 0.2156], ["C", 0.6667, 0.1667, 0.2156], ["C", 0.8333, 0.5, 0.2156], ["C", 0.0, 0.8333, 0.2156], ["C", 0.0, 0.3333, 0.2156], ["H", 0.1667, 0.6667, 0.2371], ["H", 0.3333, 0.0, 0.2371], ["H", 0.1667, 0.1667, 0.2371], ["H", 0.3333, 0.5, 0.2371], ["H", 0.5, 0.8333, 0.2371], ["H", 0.5, 0.3333, 0.2371], ["H", 0.6667, 0.6667, 0.2371], ["H", 0.8333, 0.0, 0.2371], ["H", 0.6667, 0.1667, 0.2371], ["H", 0.8333, 0.5, 0.2371], ["H", 0.0, 0.8333, 0.2371], ["H", 0.0, 0.3333, 0.2371], ["Zn", 0.6801, 0.3858, 0.6536], ["Ba", 0.6339, 0.668, 0.933], ["Zn", 0.6748, 0.1687, 0.6062], ["O", 0.5631, 0.5393, 0.7643], ["Zn", 0.6222, 0.7954, 0.8562], ["Zn", 0.3868, 0.7177, 0.7664], ["O", 0.4671, 0.0373, 0.6937], ["Zn", 0.1397, 0.3184, 0.8554], ["Zn", 0.1331, 0.4186, 0.8044], ["O", 0.3938, 0.3159, 0.7105], ["O", 0.2425, 0.7778, 0.7693], ["O", 0.8611, 0.3021, 0.85], ["O", 0.2383, 0.3196, 0.8856], ["O", 0.5059, 0.4989, 0.5849], ["O", 0.8976, 0.6117, 0.862], ["O", 0.9725, 0.0938, 0.6347], ["Zn", 0.4737, 0.3341, 0.6058], ["Zn", 0.7024, 0.5368, 0.8509], ["O", 0.4529, 0.0587, 0.8018], ["Ba", 0.717, 0.782, 0.7356], ["O", 0.6689, 0.3329, 0.9671], ["Zn", 0.8244, 0.0119, 0.6065], ["Zn", 0.5921, 0.3967, 0.7029], ["O", 0.8329, 0.1704, 0.5849], ["Zn", 0.0084, 0.978, 0.6596], ["O", 0.5513, 0.3601, 0.8628], ["Zn", 0.929, 0.4097, 0.7101], ["Ba", 0.8167, 0.1017, 0.6773], ["O", 0.1632, 0.3322, 0.9669], ["Ba", 0.6168, 0.1683, 0.8804], ["O", 0.6169, 0.5288, 0.6624], ["Zn", 0.4439, 0.3429, 0.7514], ["O", 0.1589, 0.3257, 0.5834], ["O", 0.5915, 0.821, 0.7808], ["Zn", 0.0772, 0.6892, 0.7964], ["Ba", 0.3952, 0.267, 0.8196], ["O", 0.1817, 0.525, 0.853], ["O", 0.6484, 0.6587, 0.8298], ["Zn", 0.9863, 0.8296, 0.6038], ["O", 0.5239, 0.047, 0.7491], ["Zn", 0.8395, 0.4969, 0.6008], ["O", 0.5026, 0.2226, 0.6378], ["Zn", 0.673, 0.0312, 0.951], ["O", 0.3319, 0.5701, 0.7986], ["O", 0.1852, 0.942, 0.7307], ["O", 0.9295, 0.0162, 0.7586], ["Zn", 0.3247, 0.944, 0.8324], ["O", 0.0049, 0.0014, 0.5855], ["O", 0.1238, 0.8459, 0.8198], ["Zn", 0.995, 0.8259, 0.9509], ["O", 0.3144, 0.3402, 0.6303], ["O", 0.6692, 0.8549, 0.9655], ["Zn", 0.1416, 0.1874, 0.6101], ["O", 0.0711, 0.6056, 0.714], ["Zn", 0.1714, 0.4994, 0.951], ["O", 0.6579, 0.3278, 0.5855], ["Ba", 0.3236, 0.814, 0.9298], ["O", 0.0087, 0.5069, 0.5839], ["O", 0.8363, 0.3994, 0.6328], ["Zn", 0.3305, 0.9921, 0.7678], ["O", 0.8286, 0.669, 0.9655], ["Zn", 0.8687, 0.1396, 0.8334], ["Zn", 0.3182, 0.1002, 0.7072], ["Ba", 0.0165, 0.1695, 0.93], ["Zn", 0.373, 0.2458, 0.8843], ["O", 0.4324, 0.7207, 0.7261], ["O", 0.6722, 0.3792, 0.8], ["Zn", 0.6107, 0.2051, 0.7775], ["Zn", 0.0062, 0.4321, 0.6496], ["O", 0.1914, 0.5799, 0.6358], ["Zn", 0.4449, 0.8989, 0.7217], ["O", 0.4987, 0.483, 0.9658], ["O", 0.7384, 0.3628, 0.691], ["O", 0.5061, 0.6972, 0.8866], ["O", 0.8348, 0.2191, 0.7286], ["Zn", 0.3303, 0.216, 0.6543], ["O", 0.0822, 0.2351, 0.821], ["Zn", 0.7854, 0.7056, 0.6647], ["Zn", 0.8258, 0.3598, 0.8148], ["Zn", 0.8258, 0.3257, 0.9492], ["O", 0.1736, 0.8436, 0.9663], ["O", 0.4946, 0.9988, 0.9663], ["O", 0.816, 0.9582, 0.8491], ["Zn", 0.8502, 0.1422, 0.7622], ["O", 0.3299, 0.172, 0.9689], ["Zn", 0.5423, 0.6271, 0.7969], ["Ba", 0.2837, 0.4859, 0.6973], ["O", 0.0907, 0.9284, 0.9178], ["Ba", 0.8946, 0.8708, 0.8048], ["O", 0.322, 0.1648, 0.5851], ["O", 0.5009, 0.0116, 0.585], ["Ba", 0.1483, 0.786, 0.6748], ["O", 0.6799, 0.8417, 0.5867], ["O", 0.7678, 0.1484, 0.7965], ["O", 0.2966, 0.1682, 0.7678], ["Zn", 0.0793, 0.7253, 0.7427], ["O", 0.1635, 0.8358, 0.5856], ["O", 0.1993, 0.061, 0.6749], ["Zn", 0.4994, 0.3138, 0.9497], ["O", 0.3274, 0.6605, 0.5853], ["O", 0.8361, 0.6602, 0.5853], ["O", 0.8443, 0.8712, 0.6862], ["Ba", 0.039, 0.8896, 0.8697], ["Zn", 0.996, 0.5094, 0.8604], ["O", 0.0059, 0.4867, 0.7968], ["O", 0.3173, 0.9052, 0.6349], ["Zn", 0.1126, 0.0504, 0.7502], ["Zn", 0.4968, 0.0401, 0.6534], ["O", 0.9941, 0.4909, 0.9661], ["Zn", 0.2498, 0.0552, 0.9393], ["O", 0.4708, 0.8665, 0.8378], ["O", 0.8478, 0.1738, 0.9692], ["O", 0.0033, 0.0002, 0.967], ["Zn", 0.7421, 0.514, 0.7694], ["O", 0.6338, 0.3484, 0.7434], ["Zn", 0.6428, 0.1953, 0.7216], ["O", 0.0304, 0.3574, 0.6815], ["O", 0.7584, 0.1721, 0.9208], ["O", 0.9189, 0.6956, 0.7672], ["Zn", 0.3456, 0.0207, 0.6035], ["Zn", 0.2439, 0.744, 0.6101], ["Zn", 0.3363, 0.6709, 0.8326], ["Zn", 0.5735, 0.9596, 0.8031], ["O", 0.4273, 0.1934, 0.9174], ["O", 0.3139, 0.0698, 0.8593], ["O", 0.3387, 0.6667, 0.9665], ["O", 0.9593, 0.7885, 0.6416], ["Zn", 0.311, 0.5411, 0.89], ["Ba", 0.5077, 0.6554, 0.6214], ["O", 0.1755, 0.5438, 0.9137], ["Zn", 0.1536, 0.4738, 0.6019], ["O", 0.6616, 0.0461, 0.6366]]}, "definitions": "The barrier for holes is the channel's valence edge less the insulator's, and that for electrons is the insulator's conduction edge less the channel's. By our own rule, the glass's valence edge passes over one filled level for every 20 anions, which in oxides usually puts it 0.2 to 0.7 eV under the highest, and with nitrogen can put it further. Its conduction edge passes over up to as many empty levels that are spread over fewer than ten atoms.", "run_times": ["r²SCAN and HSE06 on the channel's crystal (8 atoms): 8 s on 16 vCPUs (Intel Xeon).", "melt, quench and vibrations of the glass with PET-MAD, 6 runs (130 atoms): 1,523 to 2,144 s each on 4 vCPUs (AMD EPYC, Intel Xeon).", "r²SCAN relaxation of the glass in the DFT code, 6 runs (130 atoms): 283 to 1,526 s each on 16 vCPUs (Intel Xeon).", "levels of the glass in the DFT code, once with HSE06 and twice with dielectric-dependent PBE0, 6 runs (130 atoms): 725 to 3,055 s each on 16 vCPUs (Intel Xeon).", "melt and quench of the insulator on the channel with PET-MAD, 10 runs (300 atoms): 898 to 1,646 s each on 16 vCPUs (AMD EPYC, Intel Xeon).", "r²SCAN relaxation of the stack in the DFT code, 10 runs (396 atoms): 366 to 791 s each on 16 vCPUs (AMD EPYC, Intel Xeon)."]}